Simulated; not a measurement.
{"formula": "AgZn8", "space_group": "I4/mmm", "property": "orbital make-up of the electronic states", "method": {"name": "r²SCAN, with Löwdin's projections of the states", "program": "our DFT code", "known_error": "In our tests on 61 crystals, our DFT code and VASP agreed within 0.05 eV on a centre and 1 point on a share nine times in ten, but another choice of orbitals often changes a share by 10 to 60% of itself, and typically moves a centre by 0.1 eV, or by 0.3 for an early metal's d and 0.7 for a metal's p."}, "notes": ["Our DFT code projects the states on free atoms' orbitals, made orthogonal by Löwdin's method, and our own script averages over energy, so counts and shares are approximate.", "A shell's centre is the mean energy of the middle 80% of its filled states, over all its element's atoms, and its marks are the means around their 10% and 90% points. Its count includes its share of the bonds, so a formally empty shell has one too.", "In our tests against measurement (in arXiv:1505.05245 and arXiv:2007.11150), r²SCAN put the d states of Zn and Cd 1.6 to 3.2 eV too high.", "Energies are from the Fermi level, and states are counted down to −12 eV, or −17 for Zn 3d. A shell may have gaps between its marks, so its centre is a mean and needn't be a level. Weight in a distant band can pull a mark far out, and the centre too.", "Densities of states are of both spins, and are converged to about 5%, except beside narrow peaks and in dips. Those at the Fermi level are averaged over about 0.1 eV, so beside a steep edge they take in its tail."], "caution": "Some of these results are doubtful; see the notes after them.", "structure": {"cell": {"a": 8.22, "c": 3.869}, "sites": [["Ag", "2a", 0, 0, 0], ["Zn", "8h", 0.3292, 0.3292, 0], ["Zn", "8i", 0.3372, 0, 0]], "relaxed_in": "r²SCAN", "starting_structure": "a calculated one from the Alexandria database"}, "values": {"filled_shells": {"Ag 4d": {"electrons_per_atom": 9.9, "centre_eV": -5.74, "lower_mark_eV": -7.2, "upper_mark_eV": -4.7}, "Zn 3d": {"electrons_per_atom": 10.0, "centre_eV": -8.0, "lower_mark_eV": -8.7, "upper_mark_eV": -7.4}}, "states_at_the_fermi_level_per_eV_per_atom": 0.3, "mean_states_per_eV_per_atom_in_ranges_from_the_fermi_level": {"−1.5 to 0 eV": 0.25, "−0.3 to 0 eV": 0.29, "0 to 0.3 eV": 0.31, "0 to 1.5 eV": 0.28}, "shares_at_the_fermi_level_percent": {"Zn 3d": 3, "Ag 4d": 2, "the rest": 95}, "states_at_the_fermi_level_per_eV_per_atom_of_its_element": {"Ag 4d": 0.061, "Zn 3d": 0.01}}, "ground_state": {"method": "r²SCAN", "program": "our DFT code", "energy_above_hull_meV_per_atom": 45, "magnetic_order": "none"}, "notes_on_the_results": {"notes": ["Within 1.5 eV of the Fermi level the density of states, per eV and atom and averaged over about 0.1 eV, is highest (0.32) at +0.20 eV. Within 1.5 eV of the Fermi level it is lowest (0.22) at −0.75 eV.", "The rest of the states lies in shells that aren't named, such as most elements' outer s, or in no orbital, as between the atoms. At the Fermi level it is so large that the named shells are a poor description. Most metals' empty p shells aren't projected on, so their neighbours' counts and shares take in part of that weight.", "The remaining notes are on the crystal's structure and ground state.", "Another structure of this formula, one from Alexandria in space group C2/m, lies 5 meV per atom below the crystal."]}, "run_times": {"this_property": ["Our DFT code, r²SCAN single point with density of states (9 atoms, 10×10×10 k-mesh, 19×19×19 k-mesh for the density of states): 16 s on 16 vCPUs (AMD EPYC)."]}}